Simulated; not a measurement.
{"formula": "Sc4AuSbO", "space_group": "Cmcm", "property": "plasma frequency and Fermi velocity", "method": {"name": "r²SCAN", "program": "The DFT code and BoltzTraP2 26.3.1", "known_error": "In our tests on 28 metals, its plasma frequencies missed the measured ones by 13% in the median and were mostly too high, most of all in the magnets Fe and FeSn, at 1.7 and 2.6 times the measured."}, "notes": ["BoltzTraP2 interpolated the bands from 980 irreducible k-points. The sums over the Fermi surface are at 300 K, without spin–orbit coupling. The plasma frequency is Drude's, unscreened. All electrons are taken to have one mean free path λ, which isn't calculated. Correlations that make electrons heavier are left out."], "structure": {"cell": {"a": 6.018, "b": 14.889, "c": 6.032}, "sites": [["Sc", "4c", 0, 0.0645, 0.25], ["Sc", "4c", 0, 0.4105, 0.25], ["Sc", "8d", 0.25, 0.25, 0], ["Au", "4c", 0, 0.8811, 0.25], ["Sb", "4c", 0, 0.6065, 0.25], ["O", "4c", 0, 0.2564, 0.25]], "relaxed_in": "r²SCAN", "starting_structure": "a calculated one from the Alexandria database"}, "values": {"plasma_frequency_eV": 1.61, "rms_fermi_velocity_1e5_m_per_s": 2.38, "resistivity_times_mean_free_path_1e-16_ohm_m2": 47.1, "lowest_plasma_frequency_eV": 1.09, "highest_plasma_frequency_eV": 1.88, "resistivity_times_mean_free_path_along_best_axis_1e-16_ohm_m2": 35.8, "resistivity_times_mean_free_path_along_worst_axis_1e-16_ohm_m2": 94.9}, "ground_state": {"method": "r²SCAN", "program": "dft", "energy_above_hull_meV_per_atom": 71, "magnetic_order": "none"}, "notes_on_the_results": {"notes": ["The plasma frequency is 1.88 eV along a, 1.76 along c and 1.09 along b, with a root mean square of 1.61. On their own k-mesh, these sums have 0.34 states per eV and atom at the Fermi level.", "The resistivity times λ is 35.8 × 10⁻¹⁶ Ω m² along a, 39.7 along c and 94.9 along b, with a harmonic mean of 47.1."]}, "run_times": {"this_property": ["r²SCAN single point with band energies, 7 runs (14 atoms, 160 k-points): from 10 s (bands at 62 k-points) to 40 s (bands at 320 k-points) on 16 vCPUs, summing to 3.1 min.", "BoltzTraP2, band interpolation and Boltzmann transport, 4 runs (14 atoms): from 2 s (6 bands, 62 irreducible k-points) to 6 s (7 bands, 980 irreducible k-points) on 4 vCPUs (Intel Xeon), summing to 13 s.", "Together these used 50 vCPU-minutes."]}}